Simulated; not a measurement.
{"formula": "Y2CuSe", "space_group": "Cmcm", "property": "relaxed structure and formation energy", "method": {"name": "r²SCAN", "program": "dft", "known_error": "On compounds other than oxides and halides in our tests, it missed measured formation enthalpies by 0.06 eV per atom and volumes by 1.6% on average. Its competing phases and elements may have used any of our builds. Put on one zero, their energies agreed within 0.13 meV per atom in nine of ten, but about one magnetic run in fifty ended in another state."}, "notes": ["A learned potential took the relaxation's first steps, and DFT finished it. No distortion of lower symmetry was looked for, except any that an order of spins or orbitals brings, so the crystal may be unstable against one.", "The hull is built from a list of measured and predicted phases of these elements, in the same method. Most of those were relaxed by a learned potential and then loosely by DFT, which in a few left the potential's cell as it was.", "In our tests the cohesive energies of 22 transition metals missed by 0.4 eV per atom on average, and a compound carries its elements' errors in proportion.", "The states at the Fermi level are averaged over about 0.1 eV.", "A label such as Y1 counts that element's sites, in the structure's order.", "The formation energy is relative to hcp Y (ferromagnetic in r²SCAN, unlike the real metal; the moments lower that metal by about 40 meV per Y atom), fcc Cu and trigonal Se.", "Our list of phases has no other structure of this formula, so none was compared."], "structure": {"cell": {"a": 3.974, "b": 22.745, "c": 4.076}, "sites": [["Y", "4c", 0, 0.0657, 0.25], ["Y", "4c", 0, 0.3208, 0.25], ["Cu", "4c", 0, 0.4627, 0.25], ["Se", "4c", 0, 0.1932, 0.25]], "relaxed_in": "r²SCAN", "before_relaxation": {"source": "a calculated one from the Alexandria database", "space_group": "Cmcm", "cell": {"a": 4.008, "b": 22.85, "c": 4.069}, "sites": [["Y", "4c", 0, 0.0664, 0.25], ["Y", "4c", 0, 0.3199, 0.25], ["Cu", "4c", 0, 0.4625, 0.25], ["Se", "4c", 0, 0.1931, 0.25]]}}, "values": {"formation_energy_eV_per_atom": -1.143, "energy_above_hull_meV_per_atom": 13, "cohesive_energy_eV_per_atom": 4.81, "band_gap_eV": 0.0, "states_at_fermi_level_per_eV_per_atom": 0.52, "unenhanced_sommerfeld_coefficient_mJ_per_K2_per_mol_of_atoms": 1.22, "density_g_per_cm3": 5.78, "volume_Å3_per_atom": 23.02, "magnetic_order": "none", "dimensions_of_bonding": 3, "is_polar": false, "nearest_neighbours_Å": {"Cu–Cu": 2.65, "Y–Se": 2.86}, "neighbours": {"Y1": "1 Se at 2.90 Å, 6 Cu (4 at 2.92 and 2 at 3.07 Å) and 2 Y at 3.62 Å", "Y2": "5 Se (4 at 2.86 and 1 at 2.90 Å) and 1 Cu at 3.23 Å", "Cu": "2 Cu at 2.65 Å (100° apart) and 7 Y (4 at 2.92, 2 at 3.07 and 1 at 3.23 Å)", "Se": "6 Y (4 at 2.86 and 2 at 2.90 Å) [SeY₆ octahedron, angles 84 to 96°]"}, "lowest_mixture_of_other_formulas": [{"formula": "Y6CuSe5", "space_group": "C2/m", "share_of_atoms": 0.6, "formation_energy_eV_per_atom": -1.765, "structure_is_from": "Alexandria"}, {"formula": "YCu", "space_group": "Pnma", "share_of_atoms": 0.4, "formation_energy_eV_per_atom": -0.242, "structure_is_from": "the Materials Project"}], "energy_above_that_mixture_meV_per_atom": 13}, "notes_on_the_results": {"notes": ["Through its 1 Se, Y1 shares corners with 5 Y (Y–Se–Y 84 to 180°). Through its 5 Se, Y2 shares edges with 8 Y, and corners with 9 Y (Y–Se–Y 84 to 180°). That count leaves out Cu.", "The relaxed crystal is itself among the listed phases, one from Alexandria.", "No lower state came from starting with parallel or opposed spins."]}, "run_times": {"relaxation_and_ground_state": ["The learned potential PET-MAD, first guess at the structure, which DFT may not use (8 atoms): 12 s on 4 vCPUs (AMD EPYC).", "r²SCAN single point, 10 runs (8 atoms): from 12 s (200 k-points, light settings) to 47 s (243 k-points, spin-polarised, light settings) on 4 vCPUs (AMD EPYC), summing to 3.8 min.", "r²SCAN single point, 4 runs (16 atoms, spin-polarised, light settings): from 17 s (100 k-points) to 41 s (144 k-points) on 16 vCPUs (AMD EPYC), summing to 1.7 min.", "r²SCAN relaxation, 2 runs (8 atoms): 9 s (200 k-points, 6 steps) and 16 s (560 k-points, 4 steps) on 16 vCPUs (AMD EPYC).", "r²SCAN single point with band energies (8 atoms, 240 k-points, bands at 239 k-points): 15 s on 16 vCPUs (AMD EPYC).", "Together these used 55 vCPU-minutes."]}}